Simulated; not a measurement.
{"formula": "HfS2", "space_group": "Fd-3m", "property": "point defect", "of": {"defect": "interstitial Li"}, "method": {"name": "r²SCAN supercell at one k-point, searched from several starting structures in PBEsol, corrected for its size, and set against HSE06's band edges", "program": "VASP 6.6.1, with our DFT code for the band edges and the permittivity, and pydefect 0.10.1 for the correction"}, "notes": ["Charges from +1 to −1 were calculated, in a supercell of 48 atoms whose images lie 10.4 Å apart. There, at one mean-value k-point, away from Γ, VASP relaxed eight defect structures with PBEsol, and then, with r²SCAN, the best at each charge that the defect held. A relaxation stops, often at its first step in the second functional, once it is predicted to gain under 4 meV more in the first or 8 meV in the second, and that gain is counted. One that runs out of steps may have up to 50 meV left. The size correction (after Kumagai and Oba) uses a static permittivity of 34.", "Only its likeliest places were calculated, so a lower one may have been missed. Only the nearest neighbours are listed, so longer bonds may be left out."], "caution": "Some of these results are doubtful; see the notes after them.", "values": {"host_band_gap_eV": 1.43, "stable_charges": [1, 0], "transition_levels": [{"charges": "+1/0", "above_valence_band_eV": 1.43, "below_conduction_band_eV": 0.0, "kind": "shallow donor"}], "formation_energy_with_fermi_level_at_valence_band_top_eV": {"+1": -1.89, "0": -0.46}, "formation_energy_with_fermi_level_in_mid_gap_eV": -1.17, "growth_for_these_energies": {"favours_the_defect": "most", "chemical_potentials_from_elements_at_0_K_eV": {"Li": -1.72}, "in_equilibrium_with": ["solid LiHf₄S₈ from Alexandria"]}}, "structure": {"origin_choice": 2, "cell": {"a": 10.359}, "sites": [["Hf", "16c", 0, 0, 0], ["S", "32e", 0.246, 0.246, 0.246]], "relaxed_in": "r²SCAN", "starting_structure": "a calculated one from the Alexandria database"}, "ground_state": {"method": "r²SCAN", "program": "our DFT code", "energy_above_hull_meV_per_atom": 9, "magnetic_order": "none"}, "notes_on_the_results": {"notes": ["Its formation energy is below zero at every Fermi level, so either the crystal takes up this defect in bulk, or a competing phase that would limit it isn't listed.", "Aligned by the mean electrostatic potential, HSE06's valence-band top lies 0.30 eV below r²SCAN's, and its conduction-band bottom 0.16 eV above r²SCAN's, whose gap is 0.98 eV with the supercell's settings. These values leave out spin–orbit coupling, which narrows the ground state's gap by 0.05 eV. Unless it is said below, a deep level stays put while those edges move, so its depth changes by that edge's shift.", "The level (+1/0) is shallow: no deeper state of its electron was found by a search that began in PBEsol, and a hydrogen-like model with a calculated band mass of 0.37 free-electron masses binds it by under 0.01 eV.", "At a charge of +1, it has 4 S at 2.37 Å.", "From its element at 0 K, whatever else that would form, it costs 1.72 eV less.", "The remaining notes are on the crystal's structure and ground state.", "The crystal lies 9 meV per atom above another structure of this formula, one from the Materials Project in space group P-3m1.", "At its size, the gap in r²SCAN is typically 20 to 40% too narrow, by our tests, and can be under half the real one."], "on_the_method": {"known_error": "This sort of defect wasn't checked systematically, but donors' levels deeper than 0.1 eV were 0.4 eV from measured ones on average, and anion vacancies' 0.6 eV; formation energies were 0.5 eV off for Schottky and Frenkel pairs, nearly all in halides, and a like calculation of neutral oxygen vacancies was 0.8 eV off."}}, "run_times": {"this_property": ["Our DFT code, HSE06 single point (12 atoms, 4×4×4 k-mesh): 33 s on 16 vCPUs (AMD EPYC).", "Our DFT code, r²SCAN single point with band energies (12 atoms, 4×4×4 k-mesh, bands at 4 k-points): 11 s on 4 vCPUs (AMD EPYC).", "Our DFT code, r²SCAN DFPT Γ-point phonons, permittivity and Born charges with their ground state (12 atoms, 5×5×5 k-mesh, further k-points of its own for the field's response): 56 s on 16 vCPUs (AMD EPYC).", "pydefect, finite-size charge corrections, 8 runs: 2 to 3 s each on 4 vCPUs (AMD EPYC), summing to 19 s.", "Its runs, timed or not, include those on the perfect crystal, and any on an element, but not those behind its hull of competing phases."]}}